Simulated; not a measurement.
{"subject": "Diffusion of one Zr adatom on bare TaC(100)", "series": ["Adatoms on bare TaC(100), in which the adatom changes", "Zr adatoms on bare faces of compounds and semiconductors, in which the substrate changes"], "substrate": "The cell has Ta₃₆C₃₆ and one adatom, in 9.45 × 9.45 Å at 90°, and is 22.2 Å high. The slab was cut from the bulk crystal, with 4 atomic layers. The lowest 2 are held at the bulk's places. Its lattice constants are r²SCAN+rVV10's. The clean slab was relaxed in each semilocal method, also from one random shake, which found nothing lower by over 0.02 eV.", "method": {"r²SCAN+rVV10": "Plane-wave PAW in the DFT code, with a cutoff of 450 eV (the middle of a smooth one), 4 × 4 k-points shifted off Γ, Gaussian smearing of 0.15 eV extrapolated to zero, and a dipole correction. Spin is collinear, with a free moment. Each site and saddle is converged to 0.03 eV/Å on DFT's own forces, and each saddle's DFT curvature along its path is negative or nearly zero, unless a doubt says otherwise. Forces had an SCF tolerance of 1e-6 eV an atom, which is looser than the default. Each energy had the default, and the program's search for lower electronic states.", "rev-vdW-DF2": "Converged in the same way in the same cell, with a cutoff of 420 eV. r²SCAN+rVV10's points didn't give its barriers, so it had a search of its own, from those paths.", "RPBE": "Converged in the same way in the same cell, with a cutoff of 420 eV. Its points began at r²SCAN+rVV10's, and it had no search of its own for other sites or paths.", "search": "The learned potential PET-MAD-S v1.6.0, corrected to this case's 13 r²SCAN+rVV10 points, proposed the structures. From 6 unlike places it found 2 sites and traced 2 paths between sites. Exchange with the surface's atoms isn't covered. Every energy here is DFT's, but which sites a saddle joins, and the stability of each point in other directions, rest on that corrected potential.", "left_out": "The energies have no zero-point or thermal part, and no spin–orbit coupling. The cell is neutral, and the surface has no defects but those named."}, "known_errors": ["Against 87 measured barriers on flat faces, mostly of metals, r²SCAN+rVV10's median error is 26% (0.08 eV), more often too high than too low, which misses our mark of 20%. Between cases that share an adatom or a substrate and differ by over 0.1 eV, it has the right order in 169 of 186 pairs, with a mean error of 47% of the mean difference. The measurements have errors too, and those of different laboratories sometimes differ severalfold. Only 9 of them aren't on metals (Ge(001), Si(001), TiO2(110), graphene), and there the median error is 31% (0.09 eV), or 26% in PBEsol.", "Against 26 measured adsorption energies of metal atoms, nearly all on metals, r²SCAN+rVV10's median error is 26% (0.53 eV; always guessing the measured median gives 15%), and it binds too strongly in 21. That misses our mark of 10%.", "A harder search from other starts, begun on another potential, was made for 19 random cases of this sort (4 slower ones, on the less symmetric faces above all, had not ended, and may do worse). It changed 1 of 18 barriers by over 0.03 eV (+0.12 eV), and 3 more had a value in only one of the searches. Rearranged structures are only met by chance, and it met one over 0.1 eV below the usual search's lowest in 4 of those cases. In one its lowest site was 0.1 eV (3%) lower.", "Thicker or wider slabs of this sort weren't tried with an adatom."], "meanings": "An adsorption energy is from the clean slab and the free atom, and is negative where the atom binds. A barrier for hopping is the highest saddle on the lowest route that was found from the adatom's lowest site to a copy of it, less that site's energy. A structure counts as rearranged, and not as a site, if an atom of the slab has left its place, or if the adatom lies over 2 Å below where it would touch the slab from above (by covalent radii).", "energies_eV": {"barrier for hopping, in the easiest direction": {"r²SCAN+rVV10": 0.19, "rev-vdW-DF2": 0.112, "RPBE": 0.106}, "adsorption energy": {"r²SCAN+rVV10": -4.426, "rev-vdW-DF2": -4.863, "RPBE": -4.039}}, "agreement_between_methods": ["The barrier for hopping spans 0.084 eV among these 3 methods, or 62% of their mean size.", "The adsorption energy spans 0.824 eV among these 3 methods, or 19% of their mean size.", "They agree on the sign of each energy that more than one of them gives."], "rates_per_second": {"about": "At 25, 100, 250 and 400 °C, for crossing one copy of that saddle from the site that its barrier counts from, by transition-state theory with no tunnelling or recrossing. Every method takes r²SCAN+rVV10's prefactors, which treat the adatom alone, on a held slab, as a quantum harmonic oscillator. The prefactors haven't been checked against measurements, and an error of 0.1 eV in a barrier changes a rate 49-fold at 25 °C and 5.6-fold at 400 °C.", "hopping, in the easiest direction": {"prefactor": "1.1e12, 1.1e12, 1.1e12, 1.1e12 (from vibrations of 2.0, 2.0 and 7.1 THz at the site, and 3.4 and 7.2 THz across the saddle)", "note": "The barrier is under 3 kT from 250 °C in rev-vdW-DF2 and RPBE. The motion is then no longer by separate hops, and the rate is only a scale.", "r²SCAN+rVV10": "7.0e8, 3.1e9, 1.7e10, 4.3e10", "rev-vdW-DF2": "1.5e10, 3.5e10, 9.6e10, 1.7e11", "RPBE": "1.8e10, 4.2e10, 1.1e11, 1.8e11", "fastest_over_slowest": "26, 14, 6.4, 4.3"}}, "routes_in_r²SCAN+rVV10": {"barrier for hopping, in the easiest direction": "Routes of this height span the whole plane. On the corrected potential one of them has 2 moves, of 1.6 and 1.6 Å, and advances by (0.0, -3.1) Å."}, "sites_and_saddles_in_r²SCAN+rVV10": {"lowest site": {"nearest_neighbours_A": "1 C at 2.06, 4 Ta at 3.12", "height_over_the_clean_slab's_outermost_atom_A": 2.01, "most_displaced_atom_of_the_slab": "Ta, by 0.15 Å", "adatom's_Bader_charge_e": 0.76, "adatom's_Hirshfeld_moment_muB": 0.89, "cell's_moment_muB": 1.17, "change_in_the_work_function_eV": -0.76, "atoms_around_the_adatom_A": "Zr 0.00 0.00 0.00; C 0.00 0.00 -2.06; Ta -1.61 -1.61 -2.13; Ta -1.61 1.61 -2.13; Ta 1.61 -1.61 -2.13; Ta 1.61 1.61 -2.13; C -3.17 0.00 -2.02; C 0.00 3.17 -2.02; C 0.00 -3.17 -2.02; C 3.17 0.00 -2.02; Ta 0.00 0.00 -4.19"}, "saddle of the hop": {"energy_over_the_lowest_site_eV": 0.19, "nearest_neighbours_A": "1 C at 2.10, 2 Ta at 2.80", "height_over_the_clean_slab's_outermost_atom_A": 1.96, "most_displaced_atom_of_the_slab": "Ta, by 0.14 Å", "adatom's_Bader_charge_e": 0.82, "adatom's_Hirshfeld_moment_muB": 0.0, "change_in_the_work_function_eV": -0.59, "adatom's_rough_share_of_the_motion_along_the_path": 0.85, "atoms_around_the_adatom_A": "Zr 0.00 0.00 0.00; C 0.79 0.00 -1.94; Ta -0.79 1.68 -2.09; Ta -0.79 -1.68 -2.09; C -2.31 0.00 -1.86; Ta 2.43 1.60 -2.09; Ta 2.43 -1.60 -2.09; C 0.82 3.18 -1.96; C 0.82 -3.18 -1.96"}, "other site 1": {"energy_over_the_lowest_site_eV": 0.075, "nearest_neighbours_A": "2 C at 2.29, 2 Ta at 2.68", "height_over_the_clean_slab's_outermost_atom_A": 1.89, "most_displaced_atom_of_the_slab": "C, by 0.18 Å", "adatom's_Bader_charge_e": 0.92, "adatom's_Hirshfeld_moment_muB": 0.0, "change_in_the_work_function_eV": -0.61, "atoms_around_the_adatom_A": "Zr 0.00 0.00 0.00; C 1.51 0.00 -1.72; C -1.51 0.00 -1.72; Ta 0.00 1.72 -2.05; Ta 0.00 -1.72 -2.05; C 1.59 3.18 -1.90; C 1.59 -3.18 -1.90; C -1.59 3.18 -1.90; C -1.59 -3.18 -1.90; Ta 3.17 1.59 -2.03; Ta 3.17 -1.59 -2.03; Ta -3.17 1.59 -2.03; Ta -3.17 -1.59 -2.03"}}, "in_the_other_searches": {"rev-vdW-DF2": {"lowest site": {"nearest_neighbours_A": "2 C at 2.29, 2 Ta at 2.69", "size_of_the_adatom's_moment_muB": 0.0}, "saddle of the easiest hop": {"nearest_neighbours_A": "1 C at 2.10, 2 Ta at 2.82", "size_of_the_adatom's_moment_muB": 0.0}}}, "clean_surface": {"work_function_eV": {"r²SCAN+rVV10": 3.59, "rev-vdW-DF2": 3.88, "RPBE": 3.41}, "top_layer's_d_band_centre_from_the_Fermi_level_eV": {"r²SCAN+rVV10": {"Ta": 0.7}}}, "free_atom": {"moment_muB": {"r²SCAN+rVV10": 4.0, "rev-vdW-DF2": 2.0, "RPBE": 2.0}, "note": "Each is that method's lowest state, while the real atom has 2 unpaired electrons (by ASE's table)."}, "run_times": ["r²SCAN+rVV10 relaxation of a clean slab (72 atoms): 499 s on 16 vCPUs (AMD EPYC).", "search for sites and paths on the learned potential PET-MAD-S v1.6.0 (73 atoms): 62 s on 8 vCPUs (Intel Xeon).", "r²SCAN+rVV10 single points that steer the search in the DFT code, 3 runs (73 atoms): 13 to 27 s each on one H100.", "search for sites and paths on the learned potential PET-MAD-S v1.6.0, corrected to the DFT points so far, 3 runs (73 atoms): 81 to 159 s each on 8 vCPUs (AMD EPYC, Intel Xeon).", "r²SCAN+rVV10 points that settle a minimum, and its search for lower states, in the DFT code, 2 runs (73 atoms): 45 to 47 s each on one H100.", "r²SCAN+rVV10 points that settle a saddle, and its search for lower states, in the DFT code (73 atoms): 76 s on one H100.", "r²SCAN+rVV10 single point of a clean slab, with the search for lower states, in the DFT code (72 atoms): 606 s on 16 vCPUs (Intel Xeon).", "r²SCAN+rVV10 states of a free atom in the DFT code (1 atoms): 291 s on 8 vCPUs (AMD EPYC).", "r²SCAN+rVV10 single points for the adatom's vibrations in the DFT code, 2 runs (73 atoms): 31 to 56 s each on one H100.", "rev-vdW-DF2 relaxation of a clean slab, 2 runs (72 atoms): 44 to 298 s each on 16 vCPUs (AMD EPYC).", "rev-vdW-DF2 single point of a clean slab, with the search for lower states, in the DFT code (72 atoms): 289 s on 16 vCPUs (AMD EPYC).", "rev-vdW-DF2 states of a free atom in the DFT code (1 atoms): 60 s on 8 vCPUs (AMD EPYC).", "rev-vdW-DF2 points that settle a minimum, and its search for lower states, in the DFT code, 2 runs (73 atoms): 34 to 52 s each on one H100.", "rev-vdW-DF2 points that settle a saddle, and its search for lower states, in the DFT code (73 atoms): 60 s on one H100.", "RPBE relaxation of a clean slab, 2 runs (72 atoms): 25 to 300 s each on 16 vCPUs (AMD EPYC).", "RPBE single point of a clean slab, with the search for lower states, in the DFT code (72 atoms): 260 s on 16 vCPUs (AMD EPYC).", "RPBE states of a free atom in the DFT code (1 atoms): 22 s on 8 vCPUs (AMD EPYC).", "RPBE points that settle a minimum, and its search for lower states, in the DFT code, 2 runs (73 atoms): 39 to 52 s each on one H100.", "RPBE points that settle a saddle, and its search for lower states, in the DFT code (73 atoms): 56 s on one H100."]}